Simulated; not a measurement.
{"formula": "Ba3W2O9", "space_group": "R-3c", "property": "point defect", "of": {"defect": "F on O's site", "site": ["O", "18e", 0.8549, 0, 0.25]}, "method": {"name": "HSE06 supercell at one k-point, with the atoms held where r²SCAN left them after a search in PBEsol, and corrected for its size", "program": "VASP 6.6.1, with our DFT code for the band gap and the permittivities, and pydefect 0.10.1 for the correction", "known_error": "Twenty donors' levels were 0.13 eV from measured ones on average, but the eight deeper than 0.1 eV were 0.3 off and the worst 1.2."}, "notes": ["Charges from +1 to −1 were calculated, in a supercell of 56 atoms whose images lie 10.2 Å apart. There, at one mean-value k-point, away from Γ, VASP relaxed nine defect structures with PBEsol, and then, with r²SCAN, the best at each charge that the defect held. A relaxation stops, often at its first step in the second functional, once it is predicted to gain under 4 meV more in the first or 8 meV in the second, and that gain is counted. One that runs out of steps may have up to 50 meV left. The size correction (after Kumagai and Oba) uses a static permittivity of 17.2 to 18.2 by axis. Of two sites it is on the one that is lowest at a charge of +1, by 0.40 eV in PBEsol. Its other charges were started only there, and on another site its levels may differ.", "Only the nearest neighbours are listed, so longer bonds may be left out.", "In such a compound of W, HSE06's gap may be too wide as well as too narrow, and the levels' depths err with it.", "The remaining notes are on the crystal's structure and ground state.", "In a wide-gap oxide of Ti, V, Nb, Ta, Mo or W, the gap in r²SCAN is typically 0 to 15% below the measured edge of absorption, by our tests."], "caution": "Some of these results are doubtful; see the notes after them.", "values": {"host_band_gap_eV": 5.01, "stable_charges": null, "transition_levels": [{"charges": "+1/-1", "above_valence_band_eV": null, "below_conduction_band_eV": null}]}, "structure": {"cell": {"a": 10.158, "c": 13.996}, "sites": [["Ba", "18e", 0.3291, 0, 0.25], ["W", "12c", 0, 0, 0.145], ["O", "18e", 0.8549, 0, 0.25], ["O", "36f", -0.0014, 0.1604, 0.0897]], "relaxed_in": "r²SCAN", "starting_structure": "a measured one from the Crystallography Open Database"}, "ground_state": {"method": "r²SCAN", "program": "our DFT code", "energy_above_hull_meV_per_atom": 0, "magnetic_order": "none"}, "notes_on_the_results": {"notes": ["VASP then ran HSE06 on three of the defect's structures and on the perfect cell, with the atoms held. Those are the states that were stable in r²SCAN or might become so, and the hybrid hasn't tested any other charge. The valence-band top is the perfect cell's highest level, moved by r²SCAN's step from its k-point to the true top, and the gap of 5.0 eV is HSE06's by our DFT code. These values leave out spin–orbit coupling, which narrows the ground state's gap by 0.05 eV.", "The study in r²SCAN has these doubts. At a charge of −1, but for the move of the conduction-band bottom to HSE06's, electrons are bound hardly more deeply than in the perfect crystal, if at all, and may lie on the host. So that charge isn't counted. Whether a charge more negative than +1 is stable isn't known, since that turns on an energy that this method can't give. The hybrid ran only on its structures, so a level beside a charge of −1 isn't settled here either.", "As the Fermi level rises through the gap, the defect's charge seems to go from +1 to −1. (+1/−1) isn't settled, and came out 4.06 eV above the valence-band top and 0.95 eV below the conduction-band bottom. It takes more than one electron at once (negative U), and there the charge 0 lies 0.17 eV higher.", "Counting from the valence-band top, the study from r²SCAN's energies, in the same gap, has (+1/−1) at 4.08 eV. Not all of that study's levels are settled.", "At a charge of +1, it has 2 W at 2.32 Å, 6 O at 2.61 to 2.75 Å and 4 Ba at 2.94 to 2.98 Å, where O had 2 W at 2.08 Å, 6 O at 2.55 to 2.74 Å and 4 Ba at 2.90 to 3.03 Å. At a charge of −1, it has 2 W at 2.41 Å, 6 O at 2.68 to 2.89 Å and 4 Ba at 2.74 to 3.28 Å, where O had 2 W at 2.08 Å, 4 O at 2.73 Å and 4 Ba at 2.90 to 3.03 Å, and lies 0.5 Å off the site."]}, "run_times": {"this_property": ["Our DFT code, HSE06 single point with band energies (28 atoms, 3×3×3 k-mesh, bands at 2 k-points): 1.7 min on 16 vCPUs (AMD EPYC).", "Our DFT code, r²SCAN single point with band energies (28 atoms, 54 k-points, bands at 4 k-points): 16 s on 4 vCPUs (AMD EPYC).", "Our DFT code, r²SCAN DFPT Γ-point phonons, permittivity and Born charges with their ground state (28 atoms, 3×3×3 k-mesh, further k-points of its own for the field's response): 56 s on 16 vCPUs (AMD EPYC).", "pydefect, finite-size charge corrections, 10 runs: 2 to 4 s each on 4 vCPUs (AMD EPYC), summing to 24 s.", "Its runs, timed or not, include those on the perfect crystal, and the semilocal search for the defect's structures."]}}